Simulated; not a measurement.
{"material": "amorphous SiO₂/largely crystalline HfO₂ with an oxide layer of 75% B and 25% Nb", "family": "dipole layers between amorphous silica and largely crystalline hafnia", "design": {"dopant": "Nb", "codopant": "B", "share": 75}, "added_cations_1e14_per_cm2": {"B": 5.44, "Nb": 1.81}, "method": "Learned potentials made this structure. NEP89 quenched the two films, and PET-MAD relaxed them, and then, with every mass set to 25 u, melted the middle of the stack at 5000 K, held it at 3200 K for 4.5 ps, cooled it to 1400 K in 9 ps and then to 100 K, and relaxed it. r²SCAN at 500 eV (PAW, Γ point, dipole correction) then relaxed it for up to 12 steps, towards 0.12 eV/Å. Atoms tagged 0 stayed where the potentials put them, and those tagged 2 moved as one body. The undoped stacks' and crystalline oxides' values were calculated beforehand in the DFT code, with the same PAW files. A threshold shift is the vacuum step of a blank, which is the same stack with a layer of HfO₂, less this stack's.", "check_against_measurements": "This method missed its check: for six elements, differences between mean shifts were 0.32 V off, where 0.25 was allowed and predicting no change gives 0.44. That supports a large change's direction, and not its size. The other quantities are unchecked. No measured shift was compared for B. No measured shift was compared for Nb.", "limits": "There is no silicon channel, gate metal or fixed charge, and the layer was put at the interface by hand. The potentials have no explicit long-range electrostatics. PET-MAD's energies favour large dipoles more than r²SCAN's do, so it probably exaggerates differences between layers. The slab's free faces can set its gap. The melt's height is fixed by an assumed volume for each oxide, which the added thickness mostly repeats.", "note": "This is one small glass. Its step scatters from glass to glass by 0.6 to 1.2 V, depending on the layer, so only the mean of many is a prediction. A state's shares are as the DFT code divides it among the atoms, and another division would give other shares.", "zero_of_the_shifts": "The blank only adds HfO₂ to HfO₂, which should shift nothing, yet its vacuum step lies 0.26 ± 0.05 V from that of the stack with no layer, for an unknown cause. So the zero of these shifts is unsure by about that much, and those from the blank were mostly more negative than the measured ones. This layer's mean shift is negative from the blank and positive from the stack with no layer, so the calculation doesn't show which way it moves a threshold.", "threshold_shift_of_all_cells_V": {"mean": -0.099, "standard_error": 0.079, "cells": 126, "mean_from_the_stack_with_no_layer": 0.168}, "r2SCAN": {"vacuum_step_hafnia_less_silica_eV": -1.478, "slab_gap_eV": 3.686, "highest_filled_state_shares": {"Si": 0.0, "O": 0.95, "Hf": 0.05, "Nb": 0.0, "B": 0.0}, "lowest_empty_state_shares": {"Si": 0.0, "O": 0.34, "Hf": 0.09, "Nb": 0.56, "B": 0.0}, "threshold_shift_V": 0.06, "largest_force_left_eV_per_angstrom": 0.58, "dopants": {"B": {"effective_coordination_number": 2.99, "oxygen_bond_angstrom": 1.367, "share_of_its_oxygens_on_Si": 0.38, "share_of_its_oxygens_on_Hf": 0.44}, "Nb": {"effective_coordination_number": 5.37, "oxygen_bond_angstrom": 1.953, "share_of_its_oxygens_on_Si": 0.08, "share_of_its_oxygens_on_Hf": 0.83}}, "Si_O_Si_bridges": 44, "oxygens_on_one_Si": 8, "O_O_bonds": 0}, "structure_from_the_learned_potentials": {"cell_angstrom": [10.5, 10.5, 29.0], "elements": "Si O O Si Si Si Si O O Si Si O Si O O O O O O Si O O Si O O O O Si O Si O Si O O O O O O Si O O O Si O Si O Si Si O Si O Si Si O O Si O O O O O O O Si O Si O O O O O O O O O Hf Hf Hf O O O Hf O Hf O Hf O Hf Hf Hf O O O Hf O O Hf Hf O O Hf Hf O O O Hf O O Hf O O Hf O O O O O Hf Hf O O Hf O O Hf O O Hf Hf O O O O O O O O O O O Hf O O O O Nb B O Nb B B O O O B B O B O O O O O O O O", "tags": "0001100000110101011101100110010111110111010011111000110111100100101010101212122222122221221121121121212111221112112121221122122221112112112111221111111111111111111111", "positions_angstrom": [[0.76, 0.581, 5.939], [4.452, 4.374, 8.105], [8.65, 3.185, 6.828], [6.322, 2.218, 12.624], [9.777, 5.642, 10.169], [4.683, 7.5, 6.638], [5.706, 1.906, 6.031], [0.191, 9.733, 6.645], [2.17, 0.05, 5.286], [8.631, 1.666, 6.239], [6.964, 6.588, 10.735], [4.197, 8.051, 10.584], [9.533, 9.768, 7.788], [9.863, 6.17, 13.554], [4.379, 6.017, 6.025], [0.484, 5.325, 11.216], [1.183, 1.844, 6.864], [2.439, 1.233, 11.704], [5.803, 5.686, 11.448], [9.274, 2.188, 12.7], [5.341, 3.475, 5.766], [5.531, 10.121, 9.588], [5.891, 5.286, 13.041], [3.704, 10.429, 7.541], [3.813, 7.754, 7.994], [5.122, 9.829, 12.306], [8.383, 5.822, 11.0], [9.352, 4.511, 7.431], [2.787, 3.875, 6.128], [0.185, 4.997, 12.771], [4.206, 8.718, 5.648], [8.494, 6.405, 14.355], [10.188, 9.81, 9.256], [7.208, 6.132, 13.463], [8.295, 7.902, 14.932], [7.817, 2.058, 12.0], [7.197, 1.58, 5.488], [6.755, 8.173, 11.119], [3.234, 4.341, 9.252], [4.691, 5.748, 13.999], [8.646, 0.603, 7.481], [3.419, 3.674, 10.728], [1.56, 3.396, 7.075], [2.054, 3.38, 8.62], [3.221, 7.463, 9.433], [1.553, 4.811, 13.637], [0.469, 8.633, 10.044], [3.619, 2.08, 10.966], [1.884, 8.331, 9.388], [7.62, 7.162, 7.787], [9.89, 1.242, 5.245], [4.726, 0.668, 8.571], [5.412, 9.094, 10.887], [6.139, 1.018, 13.697], [8.622, 8.436, 7.784], [1.176, 0.292, 12.182], [6.903, 6.628, 9.126], [3.719, 1.471, 9.497], [6.183, 3.701, 13.245], [9.582, 4.357, 9.028], [0.354, 4.46, 6.796], [0.851, 9.353, 11.466], [4.675, 0.869, 5.311], [4.265, 4.461, 6.48], [10.328, 1.182, 12.028], [3.661, 10.243, 5.916], [2.88, 5.888, 9.573], [8.454, 5.859, 7.202], [10.13, 7.223, 9.808], [5.608, 1.663, 7.648], [9.75, 3.711, 12.628], [6.298, 7.531, 6.9], [7.356, 10.31, 17.814], [6.588, 1.498, 23.752], [10.134, 8.424, 20.111], [5.15, 1.497, 22.227], [6.147, 1.525, 18.397], [10.405, 4.993, 22.222], [6.262, 10.246, 21.94], [9.032, 4.992, 23.691], [3.736, 6.753, 21.747], [10.4, 1.497, 22.224], [7.508, 5.036, 19.982], [5.147, 8.499, 22.232], [3.734, 10.25, 21.744], [7.735, 10.246, 23.324], [8.994, 3.237, 21.739], [3.516, 6.842, 19.625], [7.738, 6.745, 23.325], [7.738, 3.242, 23.322], [1.649, 9.186, 15.721], [2.355, 5.048, 19.845], [3.776, 8.502, 23.704], [0.925, 5.078, 18.389], [1.874, 3.216, 18.202], [8.988, 6.747, 21.74], [3.651, 10.171, 19.596], [8.614, 10.061, 19.627], [1.336, 8.498, 23.752], [10.142, 4.938, 20.005], [2.485, 6.747, 23.329], [8.723, 3.239, 19.647], [6.271, 3.246, 21.931], [10.19, 1.677, 20.042], [4.654, 6.16, 18.02], [3.37, 3.235, 19.645], [1.021, 3.245, 21.932], [6.593, 4.993, 23.752], [0.955, 1.361, 18.489], [2.444, 1.397, 19.869], [7.498, 6.124, 17.801], [2.487, 3.245, 23.326], [4.662, 0.166, 17.751], [4.216, 7.945, 16.088], [1.014, 6.747, 21.938], [2.292, 8.532, 19.896], [1.012, 10.248, 21.938], [8.697, 6.752, 19.587], [2.483, 10.248, 23.328], [9.028, 8.497, 23.695], [7.626, 8.377, 19.662], [3.558, 9.73, 16.214], [3.778, 1.498, 23.701], [3.743, 3.244, 21.743], [4.257, 6.022, 15.925], [6.263, 6.748, 21.941], [1.341, 4.994, 23.752], [10.399, 8.498, 22.224], [5.154, 4.994, 22.228], [4.782, 8.488, 20.043], [4.784, 3.266, 18.198], [10.116, 6.788, 18.104], [8.984, 10.248, 21.738], [4.87, 4.972, 20.152], [4.974, 1.402, 20.058], [6.588, 8.496, 23.755], [2.214, 10.148, 17.99], [9.223, 1.975, 14.307], [1.336, 1.5, 23.753], [7.647, 1.413, 19.79], [0.875, 8.469, 18.469], [8.071, 1.654, 16.643], [3.782, 4.996, 23.697], [9.028, 1.492, 23.697], [2.094, 6.81, 18.063], [9.752, 2.594, 16.021], [5.201, 0.018, 13.503], [7.177, 3.334, 18.253], [6.044, 4.871, 18.611], [0.97, 9.58, 14.621], [8.05, 0.276, 16.733], [6.111, 5.052, 16.336], [5.095, 1.985, 11.608], [0.346, 4.126, 15.545], [7.365, 5.58, 16.55], [1.494, 4.681, 15.008], [2.463, 5.107, 15.855], [9.083, 8.999, 15.053], [10.131, 10.179, 18.286], [0.548, 1.442, 16.399], [10.23, 9.07, 14.338], [9.834, 3.388, 17.906], [8.401, 5.432, 15.674], [4.364, 10.297, 14.54], [1.54, 10.449, 13.725], [8.699, 10.042, 15.815]]}, "structure_after_r2SCAN": {"cell_angstrom": [10.5, 10.5, 29.0], "elements": "Si O O Si Si Si Si O O Si Si O Si O O O O O O Si O O Si O O O O Si O Si O Si O O O O O O Si O O O Si O Si O Si Si O Si O Si Si O O Si O O O O O O O Si O Si O O O O O O O O O Hf Hf Hf O O O Hf O Hf O Hf O Hf Hf Hf O O O Hf O O Hf Hf O O Hf Hf O O O Hf O O Hf O O Hf O O O O O Hf Hf O O Hf O O Hf O O Hf Hf O O O O O O O O O O O Hf O O O O Nb B O Nb B B O O O B B O B O O O O O O O O", "tags": "0001100000110101011101100110010111110111010011111000110111100100101010101212122222122221221121121121212111221112112121221122122221112112112111221111111111111111111111", "positions_angstrom": [[0.76, 0.581, 5.939], [4.452, 4.374, 8.105], [8.65, 3.185, 6.828], [6.119, 1.98, 12.716], [9.809, 5.558, 10.216], [4.683, 7.5, 6.638], [5.706, 1.906, 6.031], [0.191, 9.733, 6.645], [2.17, 0.05, 5.286], [8.631, 1.666, 6.239], [7.005, 6.581, 10.746], [4.214, 8.007, 10.582], [9.533, 9.768, 7.788], [9.854, 5.533, 13.728], [4.379, 6.017, 6.025], [0.428, 5.082, 11.308], [1.183, 1.844, 6.864], [2.253, 1.178, 11.607], [5.894, 5.63, 11.469], [9.039, 1.871, 12.539], [5.341, 3.475, 5.766], [5.513, 10.113, 9.6], [5.973, 5.099, 13.014], [3.704, 10.429, 7.541], [3.813, 7.754, 7.994], [5.124, 9.767, 12.315], [8.437, 5.871, 11.042], [9.352, 4.511, 7.431], [2.787, 3.875, 6.128], [-0.024, 4.433, 12.725], [4.206, 8.718, 5.648], [8.515, 5.826, 14.55], [10.189, 9.739, 9.254], [7.23, 5.949, 13.618], [8.683, 7.214, 15.335], [7.537, 1.49, 12.095], [7.197, 1.58, 5.488], [6.765, 8.156, 11.132], [3.232, 4.332, 9.255], [4.703, 5.403, 13.933], [8.646, 0.603, 7.481], [3.37, 3.646, 10.728], [1.56, 3.396, 7.075], [2.054, 3.38, 8.62], [3.23, 7.448, 9.428], [1.137, 3.755, 13.637], [0.49, 8.546, 10.005], [3.48, 2.036, 10.956], [1.914, 8.341, 9.343], [7.62, 7.162, 7.787], [9.89, 1.242, 5.245], [4.726, 0.668, 8.571], [5.414, 9.064, 10.889], [5.727, 0.949, 13.907], [8.622, 8.436, 7.784], [1.031, 0.194, 12.09], [6.93, 6.62, 9.137], [3.706, 1.469, 9.484], [6.324, 3.513, 13.146], [9.582, 4.357, 9.028], [0.354, 4.46, 6.796], [0.844, 9.205, 11.447], [4.675, 0.869, 5.311], [4.265, 4.461, 6.48], [10.134, 0.962, 11.81], [3.661, 10.243, 5.916], [2.873, 5.879, 9.584], [8.454, 5.859, 7.202], [10.256, 7.09, 9.806], [5.608, 1.663, 7.648], [9.319, 3.419, 12.232], [6.298, 7.531, 6.9], [7.214, 9.634, 17.589], [6.288, 0.458, 23.7], [9.834, 7.433, 20.072], [4.85, 0.457, 22.174], [5.812, 0.555, 18.428], [10.105, 3.952, 22.17], [5.962, 9.206, 21.887], [8.732, 3.951, 23.638], [3.436, 5.712, 21.695], [10.1, 0.456, 22.171], [7.192, 4.057, 19.945], [4.847, 7.458, 22.18], [3.434, 9.21, 21.692], [7.435, 9.205, 23.272], [8.694, 2.197, 21.687], [3.216, 5.782, 19.55], [7.438, 5.705, 23.272], [7.438, 2.202, 23.27], [1.621, 8.754, 15.317], [2.063, 4.025, 19.754], [3.476, 7.462, 23.652], [0.584, 4.06, 18.286], [1.498, 2.147, 18.218], [8.688, 5.707, 21.688], [3.378, 9.103, 19.553], [8.373, 9.12, 19.516], [1.036, 7.457, 23.699], [9.844, 3.914, 19.999], [2.185, 5.707, 23.277], [8.423, 2.27, 19.614], [5.971, 2.205, 21.879], [9.872, 0.624, 19.881], [4.416, 5.187, 17.959], [3.023, 2.202, 19.605], [0.721, 2.204, 21.879], [6.293, 3.953, 23.7], [0.714, 0.236, 18.391], [2.15, 0.31, 19.81], [7.214, 5.154, 17.784], [2.187, 2.205, 23.273], [4.416, -0.821, 17.771], [3.906, 7.075, 16.125], [0.714, 5.707, 21.886], [2.004, 7.475, 19.864], [0.712, 9.208, 21.886], [8.384, 5.788, 19.551], [2.183, 9.208, 23.276], [8.728, 7.457, 23.642], [7.355, 7.463, 19.486], [3.424, 8.898, 16.116], [3.478, 0.457, 23.648], [3.443, 2.203, 21.691], [4.152, 5.182, 15.819], [5.963, 5.708, 21.888], [1.041, 3.954, 23.699], [10.099, 7.458, 22.172], [4.854, 3.954, 22.175], [4.498, 7.437, 19.998], [4.456, 2.259, 18.174], [9.815, 5.781, 18.111], [8.684, 9.208, 21.685], [4.572, 3.96, 20.095], [4.654, 0.371, 20.053], [6.288, 7.456, 23.702], [1.966, 9.055, 17.888], [9.269, 1.78, 14.152], [1.035, 0.46, 23.701], [7.329, 0.404, 19.798], [0.597, 7.404, 18.451], [7.837, 1.052, 16.382], [3.482, 3.956, 23.644], [8.728, 0.452, 23.645], [1.802, 5.776, 17.958], [9.502, 1.963, 16.012], [5.107, -0.253, 13.613], [6.86, 2.318, 18.264], [5.749, 3.873, 18.568], [0.837, 9.288, 14.368], [7.812, -0.328, 16.484], [5.917, 4.09, 16.245], [4.875, 1.888, 11.721], [0.344, 3.562, 15.937], [7.137, 4.662, 16.512], [1.338, 3.822, 15.009], [2.553, 4.132, 15.502], [9.086, 8.467, 14.976], [9.88, 9.098, 18.14], [0.166, 0.666, 16.403], [10.108, 8.716, 14.115], [9.396, 2.726, 17.84], [8.195, 4.65, 15.643], [4.492, 9.592, 14.623], [1.288, 10.378, 13.656], [8.398, 9.538, 15.457]]}, "run_times": ["melt and quench of 2 cells with the learned potential PET-MAD, 64 runs (166 atoms): 2,622 to 7,358 s each on 4 vCPUs (AMD EPYC, Intel Xeon).", "r²SCAN relaxation, 128 runs (166 atoms): 108 to 1,376 s each on 16 vCPUs (AMD EPYC, Intel Xeon).", "HSE06 single point, 4 runs (166 atoms): 600 to 848 s each on 16 vCPUs (AMD EPYC, Intel Xeon)."]}